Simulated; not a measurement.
{"formula": "Mg4Al3", "space_group": "P6_3/m", "property": "Bader charges", "method": {"name": "r²SCAN, with Bader's analysis of the density", "program": "our DFT code", "known_error": "In our tests on over 100 crystals, our DFT code's and VASP's mean charges of an element differed by 0.01 e in the median, and by about 0.3 e at most, in perchlorates, where our DFT code's match a calculation with all the electrons."}, "notes": ["Sites are numbered by element in the order of the structure's list, and are given only where an element's atoms differ by 0.05 e or more.", "A Bader charge is not an oxidation state: in a salt it's usually smaller, and in an alloy it also counts how the atoms share the space.", "Our own script averages the atoms' charges, and gives any maximum of the density on a bond between two like atoms of a non-metal or metalloid to those atoms.", "Electrons between the atoms, as in an electride, count as an atom's unless the density has a maximum there."], "caution": "The crystal's structure or ground state is in some doubt; see the notes after the results.", "values": {"mean_charges_e": {"Mg": 1.33, "Al": -1.77}, "charges_of_unlike_sites_e": {"Mg1": 1.46, "Mg2": 1.28}, "mean_basin_volumes_Å3": {"Mg": 8.3, "Al": 34.2}}, "structure": {"cell": {"a": 7.988, "c": 4.92}, "sites": [["Mg", "2c", "1/3", "2/3", 0.25], ["Mg", "6h", 0.0366, 0.2403, 0.25], ["Al", "6h", 0.4835, 0.3869, 0.25]], "relaxed_in": "r²SCAN", "starting_structure": "a calculated one from the Open Quantum Materials Database"}, "ground_state": {"method": "r²SCAN", "program": "our DFT code", "energy_above_hull_meV_per_atom": 59, "magnetic_order": "none"}, "notes_on_the_results": {"notes": ["The remaining notes are on the crystal's structure and ground state.", "Another structure of this formula, one from Alexandria in space group P6/mmm, lies 19 meV per atom below the crystal."]}, "run_times": {"this_property": ["Our DFT code, r²SCAN single point with Bader charges (14 atoms, 490 k-points): 11 s on 16 vCPUs (Intel Xeon)."]}}